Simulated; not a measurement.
{"formula": "BaDyFe4O7", "space_group": "P1", "property": "orbital make-up of the electronic states", "method": {"name": "r²SCAN+U (U = 2.5 eV on Fe), with Löwdin's projections of the states", "program": "our DFT code", "known_error": "In our tests on eleven compounds of Cr to Ni, VASP's U, which acts on other orbitals than our DFT code's, gave the d states 1 to 9 points more of the valence edge, in one made the lowest empty state another band's, and moved the d states' centre up by up to 0.4 eV and the anion's p down by up to 0.6 in the five where those were compared, while another choice of orbitals often changes a share by 10 to 60% of itself."}, "notes": ["Our DFT code projects the states on free atoms' orbitals, made orthogonal by Löwdin's method, and our own script averages over energy, so counts and shares are approximate.", "A shell's centre is the mean energy of the middle 80% of its filled states, over all its element's atoms, and its marks are the means around their 10% and 90% points. Its count includes its share of the bonds, so a formally empty shell has one too.", "What a shell has below the lowest energy that is counted, as in the 2s bands of N, O and F, is left out, so its count can be short.", "Energies are from the valence-band top, and states are counted down to −12 eV, or −17 for Ba 5p. A shell may have gaps between its marks, so its centre is a mean and needn't be a level. Weight in a distant band can pull a mark far out, and the centre too.", "The U lowers the filled states of the shell that it acts on and raises the empty ones, so these figures depend on its size.", "The shares of the highest filled and the lowest empty state are means over any states that are degenerate with them. Those within 0.3 eV can differ, since a flatter band nearby can outweigh that state.", "The rest of the states lies in shells that aren't named, such as most elements' outer s, or in no orbital, as between the atoms. Most metals' empty p shells aren't projected on, so their neighbours' counts and shares take in part of that weight.", "The empty d shell of Ba is projected on for the shares, and not for the counts.", "The d shells of Ba and Dy are wide enough to take in part of the neighbours' states, so their weight in the filled states can be too high.", "These states are calculated without spin–orbit coupling, which would split Ba 5p.", "The remaining notes are on the crystal's structure and ground state.", "Dy is calculated as trivalent, with its 4f electrons held in the core, so their moment and levels are left out. Its PAW file is pslibrary's, regenerated with an added f projector that was set by agreement with VASP.", "In our tests on oxides, the gap in r²SCAN with a U missed measured ones by 0.5 eV on average, and was about as often too wide as too narrow.", "r²SCAN+U can choose the wrong magnetic order, or give one to a crystal that really has none.", "With a U, an order of the d orbitals can distort a crystal far more than it really does."], "caution": "The crystal's structure or ground state is in some doubt; see the notes after the results.", "values": {"filled_shells": {"Ba 5p": {"electrons_per_atom": 5.9, "centre_eV": -12.82, "lower_mark_eV": -12.9, "upper_mark_eV": -12.3}, "Dy 5d": {"electrons_per_atom": 1.2, "centre_eV": -4.49, "lower_mark_eV": -6.2, "upper_mark_eV": -2.3}, "Fe 3d": {"electrons_per_atom": 6.1, "centre_eV": -4.43, "lower_mark_eV": -7.5, "upper_mark_eV": -1.0}, "O 2p": {"electrons_per_atom": 5.2, "centre_eV": -4.08, "lower_mark_eV": -6.2, "upper_mark_eV": -2.0}}, "shares_within_0.3_eV_of_the_valence_band_top_percent": {"Fe 3d": 80, "O 2p": 17, "Dy 5d": 1, "Ba 5d": 1, "the rest": 2}, "shares_within_0.3_eV_of_the_conduction_band_bottom_percent": {"Fe 3d": 83, "O 2p": 10, "Dy 5d": 2, "Ba 5d": 1, "the rest": 4}, "shares_of_the_highest_filled_state_percent": {"Fe 3d": 76, "O 2p": 22, "the rest": 2}, "shares_of_the_lowest_empty_state_percent": {"Fe 3d": 83, "O 2p": 7, "Dy 5d": 3, "Ba 5d": 2, "the rest": 6}, "other_spins_edge_below_the_valence_band_top_eV": 0.22, "other_spins_edge_above_the_conduction_band_bottom_eV": 0.42, "top_and_bottom_have_opposite_spins": true}, "structure": {"cell": {"a": 6.166, "b": 6.319, "c": 6.326, "alpha": 118.41, "beta": 118.28, "gamma": 91.64}, "sites": [["Ba", "1a", 0, 0, 0], ["Dy", "1a", 0.2619, 0.759, 0.4994], ["Fe", "1a", 0.1282, 0.3603, 0.7472], ["Fe", "1a", 0.6144, 0.8694, 0.2494], ["Fe", "1a", 0.6202, 0.3909, 0.7], ["Fe", "1a", 0.6507, 0.3621, 0.2404], ["O", "1a", 0.0023, 0.0027, 0.5671], ["O", "1a", 0.0175, 0.5271, 0.0004], ["O", "1a", 0.0407, 0.4389, 0.4701], ["O", "1a", 0.4431, 0.0303, 0.4478], ["O", "1a", 0.5023, 0.4904, 0.981], ["O", "1a", 0.5359, 0.9899, 0.9817], ["O", "1a", 0.5822, 0.5855, 0.53]], "relaxed_in": "r²SCAN+U (U = 2.5 eV on Fe)", "starting_structure": "a calculated one from the Materials Project"}, "ground_state": {"method": "r²SCAN+U", "program": "our DFT code", "energy_above_hull_meV_per_atom": 50, "magnetic_order_without_4f_moments": "ferrimagnetic", "kind_of_order_is_decided_in_this_method": false}, "notes_on_the_results": {"notes": ["The highest energy at which Ba 5p holds most of the states is −12.65 eV, and the next band begins 4.70 eV above that.", "The remaining notes are on the crystal's structure and ground state.", "The crystal's relaxation began in space group I-4 with 13 atoms in the primitive cell, and didn't keep that symmetry.", "Another structure of this formula, one from the Materials Project in space group P2_1, lies 5 meV per atom below the crystal.", "The lowest calculated mixture of competing phases rests on the fitted energy of Fe, with which that metal's compounds are usually off by 0.1 eV for each of its atoms, and seldom by over 0.3. Alloys and other metal-rich compounds of Fe are left out in r²SCAN+U, and one of them might lower the mixture.", "The magnetic order is undecided, since the lowest states are too close to rank with confidence.", "The electrons with a U may settle in several states, and this is the lowest that a search found in this cell."]}, "run_times": {"this_property": ["Our DFT code, r²SCAN+U single point with density of states, 2 runs (26 atoms, 75 k-points, 660-point k-mesh for the density of states, spin-polarised): 10 to 12 min each on 16 vCPUs (AMD EPYC).", "Of these, the runs added for the analysis of the shells (methods run: r²SCAN+U) used 3.2 vCPU-hours.", "Of these, the runs added for the analysis of the band edges (methods run: r²SCAN+U) used 2.7 vCPU-hours.", "A calculation may also rest on runs that weren't added for it."]}}